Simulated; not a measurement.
{"formula": "PdTiTeO6", "space_group": "P-31c", "property": "orbital make-up of the electronic states", "method": {"name": "r²SCAN, with Löwdin's projections of the states", "program": "our DFT code", "known_error": "In our tests on 61 crystals, our DFT code and VASP agreed within 0.05 eV on a centre and 1 point on a share nine times in ten, but another choice of orbitals often changes a share by 10 to 60% of itself, and typically moves a centre by 0.1 eV, or by 0.3 for an early metal's d and 0.7 for a metal's p."}, "notes": ["Our DFT code projects the states on free atoms' orbitals, made orthogonal by Löwdin's method, and our own script averages over energy, so counts and shares are approximate.", "A shell's centre is the mean energy of the middle 80% of its filled states, over all its element's atoms, and its marks are the means around their 10% and 90% points. Its count includes its share of the bonds, so a formally empty shell has one too.", "What a shell has below the lowest energy that is counted, as in the 2s bands of N, O and F, is left out, so its count can be short.", "Energies are from the valence-band top, and states are counted down to −12 eV, or −17 for Te 5s. A shell may have gaps between its marks, so its centre is a mean and needn't be a level. Weight in a distant band can pull a mark far out, and the centre too.", "The shares of the highest filled and the lowest empty state are means over any states that are degenerate with them. Those within 0.3 eV can differ, since a flatter band nearby can outweigh that state.", "The rest of the states lies in shells that aren't named, such as most elements' outer s, or in no orbital, as between the atoms. Most metals' empty p shells aren't projected on, so their neighbours' counts and shares take in part of that weight.", "These states are calculated without spin–orbit coupling, which would split Te 5p.", "The remaining notes are on the crystal's structure and ground state.", "A non-collinear magnetic order, of which none was calculated, may be lower.", "r²SCAN can choose the wrong magnetic order, or give one to a crystal that really has none."], "caution": "The crystal's structure or ground state is in some doubt; see the notes after the results.", "structure": {"cell": {"a": 5.151, "c": 9.204}, "sites": [["Pd", "2b", 0, 0, 0], ["Ti", "2c", "1/3", "2/3", 0.25], ["Te", "2d", "2/3", "1/3", 0.25], ["O", "12i", 0.0053, 0.3672, 0.6363]], "relaxed_in": "r²SCAN", "starting_structure": "a calculated one from the Alexandria database"}, "values": {"filled_shells": {"Pd 4d": {"electrons_per_atom": 8.4, "centre_eV": -1.87, "lower_mark_eV": -4.6, "upper_mark_eV": -0.4}, "Ti 3d": {"electrons_per_atom": 1.9, "centre_eV": -3.88, "lower_mark_eV": -6.4, "upper_mark_eV": -1.5}, "Te 5s": {"electrons_per_atom": 0.7, "centre_eV": -10.07, "lower_mark_eV": -10.2, "upper_mark_eV": -7.9}, "Te 5p": {"electrons_per_atom": 1.2, "centre_eV": -6.23, "lower_mark_eV": -6.7, "upper_mark_eV": -4.0}, "O 2p": {"electrons_per_atom": 4.9, "centre_eV": -3.37, "lower_mark_eV": -6.3, "upper_mark_eV": -1.2}}, "shares_within_0.3_eV_of_the_valence_band_top_percent": {"O 2p": 48, "Pd 4d": 44, "Ti 3d": 2, "the rest": 5}, "shares_within_0.3_eV_of_the_conduction_band_bottom_percent": {"Pd 4d": 59, "O 2p": 18, "Ti 3d": 14, "Te 5s": 2, "the rest": 6}, "shares_of_the_highest_filled_state_percent": {"O 2p": 53, "Pd 4d": 41, "Te 5p": 1, "the rest": 5}, "shares_of_the_lowest_empty_state_percent": {"Pd 4d": 58, "O 2p": 17, "Ti 3d": 14, "Te 5s": 3, "the rest": 8}}, "ground_state": {"method": "r²SCAN", "program": "our DFT code", "energy_above_hull_meV_per_atom": 58, "magnetic_order": "antiferromagnetic"}, "notes_on_the_results": {"notes": ["The remaining notes are on the crystal's structure and ground state.", "Without a U, the gap in r²SCAN of a compound with moments on an open d shell can be several times too narrow."]}, "run_times": {"this_property": ["Our DFT code, r²SCAN single point with density of states (18 atoms, 108 k-points, 1,014-point k-mesh for the density of states, spin-polarised): 48 s on 16 vCPUs (AMD EPYC)."]}}